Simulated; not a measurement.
{"formula": "TaMoO4", "space_group": "Cmmm", "property": "surface energy and band edges", "of": {"face": "(1 0 0)", "termination": "O, with TaMoO2 at 1.42 Å beneath it as cut"}, "method": {"name": "r²SCAN+U (U = 2.7 eV on Mo) on a slab, with HSE06 for the band edges that are marked so", "program": "dft"}, "notes": ["The cut breaks 9.4 Ta–O (1.95 Å) bonds per nm², for the two new faces together.", "With a U, the d or f electrons at a face may have several states, and no other was sought.", "The slab is bare and stoichiometric. A learned potential (PET-OMat) chose its cut and starting positions, from which r²SCAN+U relaxed it, with its middle held.", "The values leave out spin–orbit coupling.", "The remaining notes are on the crystal's structure and ground state.", "The gap in r²SCAN+U may be too narrow, but a U on Mo or W can also open a gap in a crystal that is really a metal.", "r²SCAN+U can choose the wrong magnetic order, or give one to a crystal that really has none."], "caution": "Some of these results are doubtful; see the notes after them.", "values": {"surface_energy_J_per_m2": null, "ionisation_energy_eV": null, "electron_affinity_eV": null}, "structure": {"cell": {"a": 6.749, "b": 6.831, "c": 3.122}, "sites": [["Ta", "2a", 0, 0, 0], ["Mo", "2c", 0.5, 0, 0.5], ["O", "4g", 0.2895, 0, 0], ["O", "4j", 0, 0.1863, 0.5]], "relaxed_in": "r²SCAN+U (U = 2.7 eV on Mo)", "starting_structure": "a calculated one from the Alexandria database", "slab": {"atoms": 72, "thickness_A": 20.2, "surface_cell": {"a": 6.24, "b": 6.83, "gamma": 90.0}}}, "ground_state": {"method": "r²SCAN+U", "program": "dft", "energy_above_hull_meV_per_atom": 30, "magnetic_order": "antiferromagnetic"}, "notes_on_the_results": {"notes": ["The slab, or the cell that it's set against, may not have kept the crystal's state of spins and orbitals, since the slab has under a quarter of that cell's gap. So its figures are unreliable, and none is given as a value.", "The remaining notes are on the crystal's structure and ground state.", "The crystal lies 30 meV per atom above another structure of this formula, one from our own calculations in space group P-42_1m.", "A U works against bonds between atoms of Mo or W, and favours moments in their place: in our tests with r²SCAN, it removed the pairs of MoO₂'s measured structure, and took the real La₂Mo₂O₇ from 9 to 67 meV per atom above the hull. Here such atoms have moments and lie near enough to bond, so those moments, the structure and any gap may be false, and the crystal may seem more stable than it is."], "on_the_method": {"known_error": "None applies, since it gives no value."}}, "run_times": {"this_property": ["The learned potential PET-OMat, first guess at the structure, which DFT may not use (12 atoms): 8 s on 4 vCPUs (Intel Xeon).", "The learned potential PET-OMat, screening and relaxations of candidate slabs, 3 runs (at most 96 atoms): from 82 s (1 face) to 11 min (13 faces) on 16 vCPUs (AMD EPYC), summing to 14 min.", "r²SCAN+U relaxation in a fixed cell, 7 runs (spin-polarised, cell with vacuum): from 31 s (48 atoms, 9 k-points, 5 steps) to 4.5 min (72 atoms, 36 k-points, 8 steps) on 16 vCPUs (AMD EPYC), summing to 13 min.", "r²SCAN+U single point, 9 runs (spin-polarised): from 22 s (48 atoms, 6 k-points, cell with vacuum) to 3.2 min (72 atoms, 72 k-points, cell with vacuum) on 16 vCPUs (AMD EPYC), summing to 8.7 min.", "r²SCAN+U single point, 3 runs (spin-polarised): from 10 s (12 atoms, 96 k-points) to 38 s (48 atoms, 4 k-points, cell with vacuum) on 4 vCPUs (AMD EPYC), summing to 62 s.", "r²SCAN+U single point with band energies, 2 runs (72 atoms, spin-polarised, cell with vacuum): 77 s (12 k-points, bands at 16 k-points) and 1.7 min (10 k-points, bands at 22 k-points) on 16 vCPUs (AMD EPYC).", "r²SCAN+U single point with band energies (12 atoms, 54 k-points, bands at 1 k-point, spin-polarised): 6 s on 4 vCPUs (AMD EPYC).", "HSE06 single point with band energies (12 atoms, 54 k-points, bands at 7 k-points, spin-polarised): 28 s on 16 vCPUs (AMD EPYC).", "PBEsol+U single point (12 atoms, 3×3×3 k-mesh, spin-polarised): 4 s on 4 vCPUs (AMD EPYC).", "HSE06 single point, 4 runs (spin-polarised): from 41 s (12 atoms, 54 k-points) to 80 min (48 atoms, 12 k-points, cell with vacuum) on 16 vCPUs (AMD EPYC), summing to 2.2 h.", "Together these used 46 vCPU-hours.", "These runs were for 3 cuts of its faces together."]}}